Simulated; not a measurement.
{"formula": "YRuSi", "space_group": "Pnma", "property": "plasma frequency and Fermi velocity", "method": {"name": "r²SCAN", "program": "The DFT code and BoltzTraP2 26.3.1", "known_error": "In our tests on 28 metals, its plasma frequencies missed the measured ones by 13% in the median and were mostly too high, most of all in the magnets Fe and FeSn, at 1.7 and 2.6 times the measured."}, "notes": ["BoltzTraP2 interpolated the bands from 432 irreducible k-points. The sums over the Fermi surface are at 300 K, without spin–orbit coupling. The plasma frequency is Drude's, unscreened. All electrons are taken to have one mean free path λ, which isn't calculated. Correlations that make electrons heavier are left out.", "The remaining notes are on the crystal's structure and ground state.", "A real form can lie above another if it is made at high pressure or temperature. DFT can also misrank two forms, as r²SCAN puts rutile above anatase, and hcp Co above bcc."], "caution": "The crystal's structure or ground state is in some doubt; see the notes after the results.", "structure": {"cell": {"a": 6.996, "b": 4.322, "c": 7.085}, "sites": [["Y", "4c", 0.0137, 0.25, 0.1871], ["Ru", "4c", 0.3477, 0.25, 0.9329], ["Si", "4c", 0.1942, 0.25, 0.6054]], "relaxed_in": "r²SCAN", "starting_structure": "a calculated one from the Materials Project"}, "values": {"plasma_frequency_eV": 2.97, "rms_fermi_velocity_1e5_m_per_s": 2.77, "resistivity_times_mean_free_path_1e-16_ohm_m2": 16.9, "lowest_plasma_frequency_eV": 2.02, "highest_plasma_frequency_eV": 3.81, "resistivity_times_mean_free_path_along_best_axis_1e-16_ohm_m2": 11.4, "resistivity_times_mean_free_path_along_worst_axis_1e-16_ohm_m2": 30.6}, "ground_state": {"method": "r²SCAN", "program": "dft", "energy_above_hull_meV_per_atom": 20, "magnetic_order": "none"}, "notes_on_the_results": {"notes": ["The plasma frequency is 3.81 eV along b, 2.80 along c and 2.02 along a, with a root mean square of 2.97.", "The resistivity times λ is 11.4 × 10⁻¹⁶ Ω m² along b, 17.5 along c and 30.6 along a, with a harmonic mean of 16.9.", "The remaining notes are on the crystal's structure and ground state.", "The crystal lies 20 meV per atom above another structure of this formula, one built by analogy with a form of GdRuSi, in space group P4/nmm."]}, "run_times": {"this_property": ["r²SCAN single point with band energies, 5 runs (12 atoms, 192 k-points): from 8 s (bands at 72 k-points) to 23 s (bands at 432 k-points) on 16 vCPUs (AMD EPYC), summing to 75 s.", "BoltzTraP2, band interpolation and Boltzmann transport, 3 runs (12 atoms, 7 bands): from 2 s (72 irreducible k-points) to 3 s (432 irreducible k-points) on 4 vCPUs (AMD EPYC), summing to 7 s.", "Together these used 20 vCPU-minutes."]}}